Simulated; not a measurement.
{"step": "Al(C2H5)3Cl* → Al(C2H5)3* + Cl*", "face": "IrAl(110)", "about": "Part of a network of reactions for the thermal atomic layer deposition of IrAl on itself. The slab was cut from the crystal at rev-vdW-DF2's lattice (a = 3.006 Å), and is 6.5 Å thick, with its lowest 50% of atoms held and Al and Ir outermost. In rev-vdW-DF2 it had the lowest surface energy, by only 1 to 3%, of 8 endings of 5 low-index faces that aren't polar, each in its smallest cell, at chemical potentials midway between those of the film's equilibria with its two neighbouring solids. In rev-vdW-DF2's tests of this slab with Cl, CO and an adatom, a finer k-mesh than the energies' moved an energy of adsorption by up to 0.04 eV (2.2%), a wider cell (where the site was the same) by 0.02 eV (1.0%), and more held layers by 0.08 eV (4.1%), where the percentages are of those energies' mean size.", "method": "Plane-wave PAW DFT in our DFT code. rev-vdW-DF2 made the structures and vibrations, from starts that learned potentials proposed, and r²SCAN+rVV10, optB88-vdW and RPBE are single points on those structures. optB88-vdW is close kin to rev-vdW-DF2, so their agreement shows little, and RPBE has no dispersion, so it binds large fragments too weakly. A star marks what is adsorbed. Each fragment is alone in its cell on a clean face, where a film that grows is crowded and rough. Energies are electronic, with no zero-point energy unless they say so. The slab is Al32Ir32, with its lowest 32 atoms held, in a cell of 1.02 nm² by 27.5 Å, with a dipole correction. Its k-mesh is 2×2 shifted for structures and 3×3 for energies, which are extrapolated from a Gaussian smearing of 0.2 eV. Each energy had a search for lower electronic states. rev-vdW-DF2's also tested for a magnet, and the other methods have spin only where it found one. Wavenumbers are with the slab held still, so by the reduced mass the stretch of a bond to one of its atoms is too low, by up to about half where that atom is much the lighter. Reactants and products are each at their lowest found, and apart, from runs that aren't among those timed here. For a metal complex that any cycle doses, a whole silane, H2, O2, O3 and N2O, that is only among the forms in which it lands from the gas. Atoms count as bonded within 1.22 times the sum of their covalent radii plus 0.1 Å, and hollows of different stacking aren't told apart.", "search": "The learned potential PET-MAD began 18 scans and 40 guesses with the bonds half made, and refined the lowest, which it also tried at 24 other places. Another learned potential climbed from 32 copies of the lowest tops. A second search began from a low pose of Al(C2H5)3Cl* that DFT had relaxed, and DFT also tried pulling that apart. DFT tried 6 of the lowest paths, and a lower one may exist. Moves between sites and conformers are taken to be faster than the step. One calculator jumped between all these structures, which is the likely cause of any warning on its trajectory's energy.", "known_errors": ["Against 15 barriers of small molecules on Ru, Rh, Ir and NiAl, derived from measurements (three are those of functionals that match molecular beams, one of them RPBE), the mean absolute error was 0.41 eV (46% of the mean size) in rev-vdW-DF2, 0.50 (55%) in r²SCAN+rVV10, 0.35 (39%) in optB88-vdW and 0.16 (18%) in RPBE. On average rev-vdW-DF2 put the 7 from the gas 0.56 eV (77%) too low, the 5 splittings on the surface 0.29 eV (31%) too low and the 3 recombinations 0.28 eV (22%) too high. In rev-vdW-DF2, 29 differences between them of over 0.2 eV (0.87 on average) were 58% off, and 86% had the right sign. So rev-vdW-DF2 missed our pass mark (0.2 eV and 25%, with differences under 50% off and 85% right in sign). RPBE met it. Trends between faces are barely tested. No measured case had a halogen, a precursor or a large ligand, or was on Mo or a silicide.", "In all 26 whole reactions that were checked against tabulated enthalpies (of metal halides, carbonyls and RuO₄), all four methods put the way from the gaseous precursor to the film too far uphill, by a mean 1.6 to 1.9 eV a molecule (47% to 57% of the mean size). Their spread doesn't show this error, and how it's shared among the steps is unknown.", "A random 162 steps were searched again on PET-MAD alone, about three times as hard and from another seed. In rev-vdW-DF2 its top was over 0.1 eV lower (about 14% of a typical barrier) in 24, and that much higher in 11. Only 10 of the lower ones were converged saddles that lead to the products, and those were at most 0.5 eV lower.", "As a test of the program alone, VASP made r²SCAN+rVV10 single points on the same structures for 1099 steps of smaller fragments without spin. Its barriers differed from our DFT code's by a mean 0.004 eV (0.6% of their mean size), and by at most 0.03."], "outcome": "The top is a saddle that was converged on DFT's forces, with a negative curvature along its mode. DFT relaxations from its two sides gave the structures before and after it. Those could stop at 0.05 eV/Å, so either may be a shelf and no true minimum.", "top_above_the_reactants_eV": {"rev-vdW-DF2": 0.24, "r²SCAN+rVV10": 0.2, "optB88-vdW": 0.28, "RPBE": 0.24, "range": "0.08 eV, 33% of their mean size (0.08 eV without RPBE)"}, "reaction_energy_eV": {"rev-vdW-DF2": -0.21, "r²SCAN+rVV10": -0.1, "optB88-vdW": -0.27, "RPBE": -0.48, "range": "0.38 eV, 143% of their mean size (0.17 eV without RPBE)", "signs": "agree"}, "rates": {"about": "By transition-state theory, at kT/h over the highest in free energy of the top and the two sides, with no tunnelling, diffusion or count of equivalent paths. Where two fragments meet, a constant is per site, and is to be multiplied by both coverages. The adsorbate's atoms vibrate harmonically on a rigid slab, with imaginary modes and those under 50 cm⁻¹ raised to that, which understates the entropy of what is loosely bound.", "°C": [200, 300, 400], "forward": {"rev-vdW-DF2_zero_point_change_to_the_top_eV": 0.0, "rev-vdW-DF2_prefactor_over_the_top_at_300_°C_per_s": "3.1e+12", "log10_rate_constant_per_s": {"rev-vdW-DF2": [10.0, 10.4, 10.7], "r²SCAN+rVV10": [10.4, 10.8, 11.0], "optB88-vdW": [9.5, 10.0, 10.4], "RPBE": [10.0, 10.4, 10.7], "range": [0.9, 0.8, 0.6], "range_without_RPBE": [0.9, 0.8, 0.6]}}, "backward": {"rev-vdW-DF2_zero_point_change_to_the_top_eV": 0.05, "rev-vdW-DF2_prefactor_over_the_top_at_300_°C_per_s": "8.0e+10", "log10_rate_constant_per_s": {"rev-vdW-DF2": [5.6, 6.5, 7.1], "r²SCAN+rVV10": [7.2, 7.8, 8.2], "optB88-vdW": [4.5, 5.6, 6.3], "RPBE": [2.7, 4.1, 5.1], "range": [4.5, 3.7, 3.1], "range_without_RPBE": [2.7, 2.2, 1.9]}}}, "in_rev-vdW-DF2": {"apart": {"Al(C2H5)3Cl*": "Al to 2 Al and 2 Ir; C to 1 Al and 1 Ir; H to 1 Al; C to 1 Ir; Cl to 1 Al", "Al(C2H5)3*": "Al to 1 Al and 2 Ir; C to 1 Ir", "Cl*": "Cl to 2 Al and 1 Ir"}, "along_the_path": {"before": {"eV_against_the_top_on_the_structures_mesh": -0.25, "parting_Al1–Cl23_Å": 2.3, "bonded": "Al to 2 Al and 2 Ir; C to 1 Al and 1 Ir; H to 1 Al; C to 1 Ir; Cl to 1 Al"}, "top": {"eV_against_the_top_on_the_structures_mesh": 0.0, "parting_Al1–Cl23_Å": 2.84, "bonded": "Al to 2 Al and 2 Ir; C to 1 Al and 1 Ir (×2); H to 1 Al (×2); Cl to 1 Al and 1 Ir"}, "after": {"eV_against_the_top_on_the_structures_mesh": -0.01, "parting_Al1–Cl23_Å": 3.26, "bonded": "Al to 2 Al and 2 Ir; C to 1 Al and 1 Ir (×2); H to 1 Al (×2); Cl to 1 Al and 1 Ir"}}, "at_the_top": {"bonds_to_the_slab_Å": {"Al1–Ir(s)": [2.49, 2.52], "Al1–Al(s)": [2.84, 3.15], "C2–Ir(s)": [2.27], "C2–Al(s)": [2.47], "H4–Al(s)": [1.97], "C16–Ir(s)": [2.27], "C16–Al(s)": [2.54], "H18–Al(s)": [2.0], "Cl23–Al(s)": [2.47], "Cl23–Ir(s)": [2.76]}, "own_bonds_Å": {"Al1–C2": 2.55, "C2–C5": 1.53, "Al1–C9": 2.0, "C9–C12": 1.54, "Al1–C16": 2.52, "C16–C19": 1.53, "Al1–Cl23": 2.84}, "bader_charge_e": -0.07, "bader_charges_e": {"Al1": 2.05, "C2": -0.28, "C5": 0.02, "C9": -0.64, "C12": 0.03, "C16": -0.26, "C19": 0.03, "Cl23": -0.7}, "work_function_eV": {"clean": 5.22, "with_it": 4.33}, "d_band_centre_of_the_bonded_atoms_when_clean_eV": -1.69, "largest_move_of_a_slab_atom_Å": 0.33, "wavenumbers_cm-1": "61i 39 80 82 93 105 111 116 148 160 182 194 218 222 229 242 254 267 287 311 323 393 404 580 633 653 659 919 935 944 954 973 974 978 1008 1011 1182 1198 1205 1222 1260 1266 1347 1350 1370 1400 1416 1418 1430 1434 1444 1456 1459 1460 2659 2692 2864 2889 2900 2917 2929 2944 2949 2962 2973 2984 2996 3002 3018", "structure_Å": "Al1 0.00 0.00 1.95; C2 -2.28 -1.14 1.94; H3 -2.14 -0.22 2.53; H4 -3.39 -1.05 1.84; C5 -2.07 -2.38 2.81; H6 -2.52 -3.26 2.33; H7 -1.01 -2.62 2.98; H8 -2.56 -2.25 3.80; C9 -0.19 0.16 3.93; H10 -0.35 -0.86 4.32; H11 0.80 0.47 4.33; C12 -1.27 1.11 4.48; H13 -2.29 0.76 4.25; H14 -1.18 2.13 4.08; H15 -1.21 1.18 5.58; C16 1.98 1.56 1.99; H17 1.96 0.62 2.58; H18 3.10 1.59 1.86; C19 1.67 2.75 2.90; H20 0.59 2.86 3.08; H21 2.18 2.64 3.87; H22 2.01 3.68 2.43; Cl23 1.93 -2.07 2.09; Al(s) -1.90 1.49 -0.06; Al(s) 1.64 -1.02 -0.13; Ir(s) 0.78 1.49 0.07; Ir(s) -1.09 -1.10 0.00; Al(s) -3.65 -1.00 -0.11; Al(s) 3.39 1.49 -0.12; Ir(s) 2.53 -3.47 -0.21"}}, "doubts": ["Some of these results are doubtful; see the notes after them."], "notes_on_the_results": {"doubts": ["Al(C2H5)3Cl* is 0.22 eV higher in rev-vdW-DF2 in the lowest pose found with no bond past the usual limit.", "Al(C2H5)3* is 0.10 eV higher in rev-vdW-DF2 in the lowest pose found with no bond past the usual limit."]}, "run_times": ["a search for a fragment's poses with the learned potential PET-MAD (87 atoms): 713 s on 16 vCPUs (AMD EPYC).", "a search for a step's saddles with the learned potential PET-MAD, 2 runs (87 atoms): 591 to 1,629 s each on 16 vCPUs (AMD EPYC, Intel Xeon).", "rev-vdW-DF2 search for a saddle and its ends in our DFT code, with the learned potential PET-MAD choosing the steps, 4 runs (87 atoms): 699 to 1,321 s each on 16 vCPUs (AMD EPYC, Intel Xeon).", "rev-vdW-DF2 relaxation of a slab in our DFT code (64 atoms): 18 s on 16 vCPUs (AMD EPYC).", "rev-vdW-DF2 single point on a slab in our DFT code, with a search for lower electronic states, 3 runs (64 to 87 atoms): 29 to 305 s each on 16 vCPUs (AMD EPYC, Intel Xeon).", "r²SCAN+rVV10 single point on a slab in our DFT code, with a search for lower electronic states, 2 runs (64 to 87 atoms): 106 to 344 s each on 16 vCPUs (AMD EPYC, Intel Xeon).", "optB88-vdW single point on a slab in our DFT code, with a search for lower electronic states, 2 runs (64 to 87 atoms): 43 to 46 s each on 16 vCPUs (AMD EPYC).", "RPBE single point on a slab in our DFT code, with a search for lower electronic states, 2 runs (64 to 87 atoms): 27 to 41 s each on 16 vCPUs (AMD EPYC).", "searches for saddles and their ends with a learned potential, and not DFT (87 atoms): 57 s on one shared H100.", "rev-vdW-DF2 force constants of an adsorbate by finite differences in our DFT code, 4 runs (87 atoms): 389 to 1,301 s each on 16 vCPUs (AMD EPYC, Intel Xeon)."]}